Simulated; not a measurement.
{"fragment": "SiH3CH3", "formula": "SiCH6", "face": "tetragonal MoSi₂(112)", "about": "Part of a network of reactions for the thermal atomic layer deposition of MoSi2 on itself. The slab was cut from the crystal at rev-vdW-DF2's lattice (a = 3.215, c = 7.867 Å), and is 8.3 Å thick, with its lowest 57% of atoms held and Si outermost. In rev-vdW-DF2 it had the lowest surface energy of 19 endings of 9 low-index faces that aren't polar, each in its smallest cell, at chemical potentials midway between those of the film's equilibria with its two neighbouring solids. In rev-vdW-DF2's tests of this slab with Cl, CO and an adatom, a finer k-mesh than the energies' moved an energy of adsorption by up to 0.02 eV (1.8%), a wider cell (where the site was the same) by 0.03 eV (2.3%), and more held layers by 0.09 eV (7.4%), where the percentages are of those energies' mean size. Its outer atoms shift off their symmetric places, in patterns that lie within 0.02 eV a cell of one another. The film is taken to be this form of the crystal, though it may grow in another, or be amorphous.", "method": "Plane-wave PAW DFT. rev-vdW-DF2 made the structures and vibrations, from starts that learned potentials proposed, and r²SCAN+rVV10, optB88-vdW and RPBE are single points on those structures. optB88-vdW is close kin to rev-vdW-DF2, so their agreement shows little, and RPBE has no dispersion, so it binds large fragments too weakly. A star marks what is adsorbed. Each fragment is alone in its cell on a clean face, where a film that grows is crowded and rough. Energies are electronic, with no zero-point energy unless they say so. The slab is Mo24Si60, with its lowest 48 atoms held, in a cell of 1.24 nm² by 27.5 Å, with a dipole correction. Its k-mesh is 2×2 shifted for structures and 3×3 for energies, which are extrapolated from a Gaussian smearing of 0.2 eV. Each energy had a search for lower electronic states. rev-vdW-DF2's also tested for a magnet, and the other methods have spin only where it found one. Free molecules and solids were relaxed in rev-vdW-DF2 too, in cells and meshes of their own, and each method has one cutoff for them and the slab. Atoms count as bonded within 1.22 times the sum of their covalent radii plus 0.1 Å, and hollows of different stacking aren't told apart. Wavenumbers are with the slab held still, so by the reduced mass the stretch of a bond to one of its atoms is too low, by up to about half where that atom is much the lighter.", "search": "The learned potential PET-MAD relaxed 40 starts, which were made by bringing the free molecule down onto the face, so a form that lies behind a barrier isn't among them. It then tried 16 changes to the lowest. Another learned potential relaxed 96 more starts. DFT relaxed 5 of the proposed structures.", "known_errors": ["Against 9 binding energies of H, O and small molecules on Ru, Rh and Ir, derived from measurements, the mean absolute error was 0.33 eV (29% of the mean size) in rev-vdW-DF2, 0.49 (43%) in r²SCAN+rVV10, 0.33 (29%) in optB88-vdW and 0.29 (25%) in RPBE. In rev-vdW-DF2, all of them were too strong. RPBE's error is mostly that of NH₃ and two alkanes, which it binds too weakly or not at all. In rev-vdW-DF2, 7 differences between them of over 0.2 eV (0.61 on average) were 25% off, and 100% had the right sign. So rev-vdW-DF2 missed our pass mark (0.2 eV and 25%, with differences under 50% off and 85% right in sign). Trends between faces are barely tested. No measured case had a halogen, a precursor or a large ligand, or was on Mo or a compound.", "A random 75 early fragments were searched again, about three times as hard and from another seed. In rev-vdW-DF2 that found a state over 0.1 eV lower (3% of a mean formation energy) in 6 of them, by at most 0.8 eV. The larger ones among them had had about 50 to 65 starts on PET-MAD, where later ones have 112."], "adsorption_energy_eV": {"reaction": "SiH3CH3(g) → SiH3CH3*", "rev-vdW-DF2": -0.32, "r²SCAN+rVV10": -0.32, "optB88-vdW": -0.38, "RPBE": 0.14, "range": "0.52 eV, 179% of their mean size (0.06 eV without RPBE)", "signs": "differ, but only by RPBE's"}, "formation_energy_eV": {"reaction": "CH4(g) + SiH4(g) → SiH3CH3* + H2(g)", "rev-vdW-DF2": -0.07, "r²SCAN+rVV10": -0.06, "optB88-vdW": -0.13, "RPBE": 0.46, "range": "0.59 eV, 328% of their mean size (0.07 eV without RPBE)", "signs": "differ, but only by RPBE's"}, "desorption": {"about": "Whole, by detailed balance with an ideal gas, assuming that every collision sticks with no barrier, on 15 sites a nm². It may react sooner. The adsorbate's atoms vibrate harmonically on a rigid slab, with imaginary modes and those under 50 cm⁻¹ raised to that, which understates the entropy of what is loosely bound.", "°C": [200, 300, 400], "rev-vdW-DF2_zero_point_change_on_adsorbing_eV": 0.01, "free_energy_of_adsorption_at_10_Pa_eV": {"rev-vdW-DF2": [0.72, 0.93, 1.13], "r²SCAN+rVV10": [0.72, 0.93, 1.13], "optB88-vdW": [0.66, 0.86, 1.06]}, "log10_rate_constant_per_s": {"rev-vdW-DF2": [11.8, 12.2, 12.4], "r²SCAN+rVV10": [11.8, 12.2, 12.4], "optB88-vdW": [11.1, 11.6, 12.0], "range": [0.7, 0.6, 0.4]}, "unbound_at_this_structure_or_too_weakly_bound_for_a_rate_in": ["RPBE"]}, "in_rev-vdW-DF2": {"bonded": "no bond to the slab", "bonds_to_the_slab_Å": "none, and the nearest contact is 2.95 Å", "own_bonds_Å": {"C1–H2": 1.1, "C1–H3": 1.1, "C1–H4": 1.1, "C1–Si5": 1.88, "Si5–H6": 1.5, "Si5–H7": 1.5, "Si5–H8": 1.49}, "bader_charge_e": -0.03, "bader_charges_e": {"C1": -0.72, "H2": 0.01, "H3": 0.01, "H4": 0.01, "Si5": 2.66, "H6": -0.67, "H7": -0.67, "H8": -0.66}, "work_function_eV": {"clean": 4.58, "with_it": 4.5}, "largest_move_of_a_slab_atom_Å": 0.03, "wavenumbers_cm-1": "26 34 44 61 89 100 202 505 508 682 850 854 905 918 925 1239 1399 1404 2108 2125 2153 2938 3010 3021", "structure_Å": "C1 0.00 0.00 3.06; H2 0.01 -0.97 3.57; H3 -0.85 0.58 3.44; H4 -0.17 -0.18 1.98; Si5 1.61 0.92 3.34; H6 2.77 0.15 2.79; H7 1.59 2.26 2.67; H8 1.85 1.14 4.80"}, "run_times": ["a search for a fragment's poses with the learned potential PET-MAD (92 atoms): 334 s on 16 vCPUs (AMD EPYC).", "relaxations with a learned potential, and not DFT (92 atoms): 8 s on one shared H100.", "rev-vdW-DF2 relaxation of a slab, 6 runs (84 to 92 atoms): 23 to 458 s each on 16 vCPUs (AMD EPYC).", "rev-vdW-DF2 single point on a slab, with a search for lower electronic states, 3 runs (84 to 92 atoms): 18 to 314 s each on 16 vCPUs (AMD EPYC).", "r²SCAN+rVV10 single point on a slab, with a search for lower electronic states, 2 runs (84 to 92 atoms): 123 to 210 s each on 16 vCPUs (AMD EPYC).", "optB88-vdW single point on a slab, with a search for lower electronic states, 2 runs (84 to 92 atoms): 34 to 71 s each on 16 vCPUs (AMD EPYC).", "RPBE single point on a slab, with a search for lower electronic states, 2 runs (84 to 92 atoms): 23 to 48 s each on 16 vCPUs (AMD EPYC).", "rev-vdW-DF2 force constants of an adsorbate by finite differences in the DFT code, 2 runs (92 atoms): 351 to 453 s each on 16 vCPUs (AMD EPYC)."]}